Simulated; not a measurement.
{"formula": "HoOs2Si2", "space_group": "I4/mmm", "property": "surface energy and work function", "of": {"face": "(1 0 3)", "termination": "Os, with Si at 0.34 Å beneath it as cut"}, "method": {"name": "r²SCAN on a slab", "program": "our DFT code", "known_error": "In our r²SCAN tests, work functions were 0.2 eV too low on average and up to 0.7 (37 faces of 16 crystals), and five elements' mean surface energies within 21% of measurement; compounds' are untested."}, "notes": ["The surface stress is rough: in our test on one face of a metal, it went from 0.8 to 1.9 N/m with the mesh and the thickness.", "The slab is bare and stoichiometric. A learned potential (PET-OMat) chose its cut and starting positions, from which r²SCAN relaxed it. A reconstruction may have been missed, and no other thickness was tried.", "The values leave out spin–orbit coupling.", "The remaining notes are on the crystal's structure and ground state.", "Ho is calculated as trivalent, with its 4f electrons held in the core, so their moment and levels are left out. Its PAW file is pslibrary's, regenerated with an added f projector that was set by agreement with VASP.", "The ground state's values with spin–orbit coupling are our DFT code's without it, plus the changes that VASP finds in r²SCAN, since our DFT code can't add it with our PAW files that hold 4f electrons in the core."], "structure": {"cell": {"a": 4.154, "c": 9.572}, "sites": [["Ho", "2a", 0, 0, 0], ["Os", "4d", 0, 0.5, 0.25], ["Si", "4e", 0, 0, 0.3714]], "relaxed_in": "r²SCAN", "starting_structure": "a measured one from the Crystallography Open Database", "slab": {"atoms": 30, "thickness_A": 15.2, "surface_cell": {"a": 4.15, "b": 8.13, "gamma": 104.8}}}, "values": {"surface_energy_J_per_m2": 2.01, "work_function_eV": 4.42, "tensile_surface_stress_averaged_over_directions_N_per_m": 0.5, "outer_atoms_move_out_from_slab_middle_A": {"Os": -0.12}}, "ground_state": {"method": "r²SCAN", "program": "our DFT code", "energy_above_hull_meV_per_atom": 0, "magnetic_order_without_4f_moments": "none"}, "notes_on_the_results": {"notes": ["The cut breaks 18.4 Ho–Os (3.17 Å), 12.3 Ho–Si (3.18 Å), 6.1 Os–Os (2.94 Å), 6.1 Os–Si (2.38 Å) and 3.1 Si–Si (2.46 Å) bonds per nm², for the two new faces together."]}, "run_times": {"this_property": ["The learned potential PET-OMat, first guess at the structure, which DFT may not use (5 atoms): 10 s on 4 vCPUs (Intel Xeon).", "The learned potential PET-OMat, screening and relaxations of candidate slabs, 3 runs (at most 112 atoms): from 25 s (1 face) to 2.6 min (12 faces) on 16 vCPUs, summing to 3.5 min.", "Our DFT code, r²SCAN relaxation in a fixed cell, 5 runs (cell with vacuum): from 15 s (15 atoms, 81 k-points, 4 steps) to 62 s (40 atoms, 36 k-points, 6 steps) on 16 vCPUs (AMD EPYC), summing to 3.3 min.", "Our DFT code, r²SCAN single point, 4 runs: from 33 s to 59 s (both of those: 5 atoms, 2,366 k-points) on 4 vCPUs (AMD EPYC), summing to 2.9 min.", "Our DFT code, r²SCAN single point, 6 runs: from 19 s (10 atoms, 1,404 k-points) to 73 s (40 atoms, 78 k-points, cell with vacuum) on 16 vCPUs (AMD EPYC), summing to 4.6 min.", "Together these used 3.3 vCPU-hours.", "These runs were for 5 cuts of its faces together."]}}